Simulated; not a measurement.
{"film": "amorphous ZnSnO₃", "guest": "Ti", "charge": "+4", "method": "Plane-wave PAW DFT in our DFT code, at Γ, in fixed periodic cells with one added atom of the guest. Many starts were proposed by a learned potential, and r²SCAN found every structure here, with a cutoff of 330 eV, coarse grids and a held total spin. Energies are single points at those structures, with a free spin and the program's search for lower electronic states, in r²SCAN, r²SCAN+rVV10 and PBEsol at 570 eV, and in HSE06 and DD-PBE0 at 510 eV. (The cutoffs are smooth, and the program's warnings quote their upper ends, 10% higher.) Another method may prefer another site, spin or path than r²SCAN's. DD-PBE0 is PBE0 with 1/ε∞ of exact exchange, here 0.24. A full shell with a wide gap was tested for a magnetic state only in r²SCAN. There is no spin–orbit coupling, and no thermal or zero-point term. A cell's highest filled and lowest empty Kohn–Sham levels are given where they lie at the guest, shifted for its images, which can put them outside the gap.", "cells": "The film is modelled by 6 periodic cells, with no surface, which were chosen from 8 for a low energy and a wide gap. First the learned potential PET-MAD-S 1.6 quenched them from the melt at a median rate of about 60 K/ps, with springs to keep hot anions from pairing. r²SCAN, in an earlier build of our DFT code, then aged each by keeping whichever of over 100 local disturbances lowered it, and r²SCAN+rVV10 relaxed it to zero stress. This record uses 2 of them.", "check_against_measurements": "This film and charge haven't been checked. In the method's main check, which it missed, singly charged ions' barriers in SiO₂ and As₂Se₃ were about a quarter too low. Six looser comparisons were from 56% too low to 31% too high, and four disputed or doubtful measurements were missed by factors of 2 to 9.", "known_errors": "Cells' barriers scatter by a median 21% of their mean. A missed chain leaves a barrier too high, and a missed site too low. Searched twice as hard from another seed, 11 barriers under 2.8 eV moved by a mean of 7% (37% at worst). Higher ones are usually too high: 11 moved by a mean of 12% (39% at worst), mostly downwards. The RPA, at r²SCAN's structures, differed from 113 full shells' barriers by a mean of 4%, and VASP's r²SCAN from 14 barriers by 1%. In cells four times as large, 9 barriers at charge +1 moved by a mean of 1.4%, and 3 other saddles weren't found again. Real films have rarer and deeper traps, and other defects, than a few small cells do.", "film_alone": {"atoms_in_a_cell": {"O": 63, "Sn": 21, "Zn": 21}, "density_g_per_cm3": 6.42, "r²SCAN_permittivity_at_Γ_as_a_median_of_three_cells": {"static": 15.03, "optical": 4.12}, "gap_at_Γ_eV": {"r²SCAN": 1.27, "r²SCAN+rVV10": 1.23, "PBEsol": 0.72, "HSE06": 2.41, "DD-PBE0": 3.04}}, "definitions": "A cell's barrier is the highest top on the lowest chain of hops found that takes the guest from its lowest site to a site at least 10 Å away, and counts from the lowest site. The search, in r²SCAN, pulled the guest from the low sites in many directions, ran elastic bands between some of them, converged the saddles that mattered, and relaxed to both sides of each. The other methods were run only at the first site and r²SCAN's one or two highest tops, so they can miss their own highest. It's that atom's own barrier, with no field and no other defect. The charge is the whole cell's, and the barrier has no correction for its images. The film's strain energy is that of its atoms as they stand, with the guest taken away, over the untouched film. Its lasting change compares the last site with the first, each emptied and relaxed. Two of the film's atoms count as bonded up to 0.33 Å over their covalent radii's sum, unless both are Si, Ge, B or P and they share two or more N, O or C neighbours. A bond is listed as broken or made only if their distance also changes by over 0.5 Å, and a metal's contacts with metals, Si or Ge aren't listed.", "this_charge's_mean_energy_over_the_stablest_at_mid-gap_eV": {"r²SCAN": 0.0, "HSE06": 0.0}, "methods_spread_percent_of_r²SCAN's": 8, "methods_agree_on_the_cells'_order": true, "rates": {"about": "log₁₀ of the rate a second of such a move, from each method's mean barrier, with an assumed prefactor of 10¹³ a second, no field, and the film and the charge unchanged. An error of 0.2 eV is 1.5 powers of ten at 400 °C.", "100 °C": {"r²SCAN": -34.8, "r²SCAN+rVV10": -34.9, "PBEsol": -31.3, "HSE06": -34.9, "DD-PBE0": -34.9, "r²SCAN's_slowest_and_fastest_cells": [-43.3, -26.3]}, "400 °C": {"r²SCAN": -13.5, "r²SCAN+rVV10": -13.6, "PBEsol": -11.6, "HSE06": -13.6, "DD-PBE0": -13.6, "r²SCAN's_slowest_and_fastest_cells": [-18.2, -8.8]}}, "by_cell": {"cell 1": {"search": "15 paths that a learned potential proposed, 486 pulls and 15 bands met 274 sites and 76 converged saddles, in 22,664 force calls, of which the last 4,948 gained little or nothing. It had gone on from a lower site that was found after it first ended.", "r²SCAN": {"lowest_site": {"film's_bonds_changed": {"broken": {"Zn–O": 6}, "made": {"Zn–O": 7}}, "guest's_Bader_charge_e": 2.33, "cell's_moment_μB": 0, "film's_strain_energy_eV": 7.42}, "highest_top": {"distance_from_the_lowest_site_Å": 5.1, "film's_bonds_changed_since_then": {"broken": {"Zn–O": 12, "Sn–O": 3}, "made": {"Sn–O": 2, "Zn–O": 10}}, "neighbours_Å": "O 1.77, O 1.78, O 1.90, O 2.15, O 2.69", "guest's_Bader_charge_e": 2.27, "cell's_moment_μB": 0, "film's_strain_energy_eV": 8.53, "atoms_within_3.6_Å_of_the_guest_xyz": "O 0.52 -1.67 -0.26; O 1.39 0.98 0.54; O -1.41 1.16 0.53; O -1.54 -0.50 -1.42; O -2.06 -1.47 0.90; Zn 0.27 2.31 1.66; O -0.80 2.02 -2.07; Sn -3.07 0.13 -0.12; O 1.15 0.06 -2.87; Sn -1.10 -2.97 -0.13; Sn -0.82 0.09 -3.14; O 0.81 -1.01 3.08; O 3.25 -1.30 -0.16; Sn -1.81 2.97 -0.44; Sn 2.67 -1.12 -2.01; O -0.80 1.51 3.08; O -0.01 3.56 0.16"}, "hops": [{"top_eV": 3.21, "neighbours_at_the_top_Å": "O 1.81, O 1.82, O 1.86, O 1.98, O 2.50, O 2.83", "next_site_eV": 1.61, "neighbours_there_Å": "O 1.78, O 1.90, O 1.91, O 1.92, O 2.35, O 2.48", "guest_moves_Å": 5.1, "film's_largest_move_Å": 3.7, "lesser_sites_passed": 11}, {"top_eV": 4.17, "neighbours_at_the_top_Å": "O 1.77, O 1.78, O 1.90, O 2.15, O 2.69", "next_site_eV": 2.86, "neighbours_there_Å": "O 1.75, O 1.86, O 1.95, O 1.95, O 2.00", "guest_moves_Å": 2.1, "film's_largest_move_Å": 3.1, "lesser_sites_passed": 3}, {"top_eV": 3.83, "next_site_eV": 2.81, "neighbours_there_Å": "O 1.81, O 1.83, O 1.85, O 2.04, O 2.11", "guest_moves_Å": 1.5, "film's_largest_move_Å": 2.1, "lesser_sites_passed": 4}, {"top_eV": 3.65, "neighbours_at_the_top_Å": "O 1.77, O 1.81, O 1.86, O 2.09, O 2.18", "next_site_eV": 2.3, "neighbours_there_Å": "O 1.80, O 1.80, O 1.82, O 1.85, O 2.76", "guest_moves_Å": 1.3, "film's_largest_move_Å": 0.9}, {"top_eV": 3.85, "neighbours_at_the_top_Å": "O 1.77, O 1.78, O 1.79, O 2.21, O 2.69", "next_site_eV": 2.69, "guest_moves_Å": 1.6, "film's_largest_move_Å": 1.1}, {"top_eV": 4.1, "neighbours_at_the_top_Å": "O 1.77, O 1.81, O 1.87, O 1.95, O 2.63", "next_site_eV": 1.92, "neighbours_there_Å": "O 1.81, O 1.90, O 1.95, O 1.96, O 2.09, O 2.28", "guest_moves_Å": 2.4, "film's_largest_move_Å": 1.6, "lesser_sites_passed": 1}], "film's_bonds_changed_at_the_end": {"broken": {"Zn–O": 8, "Sn–O": 1}, "made": {"Zn–O": 7, "Sn–O": 1}}, "lasting_change_in_the_film_eV": -1.81}}}, "doubts": ["Some of these results are doubtful; see the notes after them."], "notes_on_the_results": {"doubts": ["In cell 2 the guest leaves the film damaged, so a lower way probably exists, which may be a collective one."]}, "run_times": ["further relaxations at one charge, in r²SCAN at the searches' cutoff, in our DFT code, 2 runs (106 atoms): 71 to 83 s each on one H100.", "a stretch of the search for hops, in r²SCAN at the searches' cutoff, in our DFT code, 11 runs (106 atoms): 327 to 1,840 s each on one H100.", "searches for saddles and their ends with a learned potential, and not DFT, 8 runs (106 atoms): 604 to 859 s each on one shared H100.", "saddles from proposed paths, in r²SCAN at the searches' cutoff, in our DFT code, 4 runs (106 atoms): 98 to 265 s each on one H100.", "relaxations of the film with the guest taken out, in r²SCAN at the searches' cutoff, in our DFT code, 4 runs (105 atoms): 510 to 849 s each on 4 vCPUs (AMD EPYC 9755).", "single points in r²SCAN, with the search for lower states, in our DFT code, 10 runs (105 to 106 atoms): 66 to 1,197 s each on 8 vCPUs (AMD EPYC 9755).", "bands that could complete a lower chain, in r²SCAN at the searches' cutoff, in our DFT code, 4 runs (106 atoms): 42 to 79 s each on one H100.", "single points in r²SCAN, then r²SCAN+rVV10, then PBEsol, with the search for lower states, in our DFT code, 6 runs (106 atoms): 161 to 194 s each on 8 vCPUs (AMD EPYC 9755).", "single points in HSE06, then DD-PBE0, with the search for lower states, in our DFT code, 6 runs (106 atoms): 29 to 32 s each on one H100."]}